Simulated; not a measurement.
{"formula": "AuAlSe2", "space_group": "P4_2/m", "property": "effective masses", "method": {"name": "r²SCAN+rVV10 without spin–orbit coupling or phonons, as the bare bands' conductivity masses, averaged over each edge's carriers at 300 K", "program": "Our DFT code and BoltzTraP2 26.3.1", "known_error": "In our tests against HSE06 with spin–orbit coupling, r²SCAN's mean masses were 8% off for the electrons of 12 semiconductors and 13% off for the holes of nine, which were mostly too light."}, "notes": ["A carrier's mass is the harmonic mean over directions.", "The distance to the next band is the least at one k-point, among the states within 0.1 eV of the edge.", "Spin–orbit coupling on its heavy atoms can change the masses markedly.", "Coordinates of k are in the reciprocal axes of the conventional cell.", "The remaining notes are on the crystal's structure and ground state.", "The gap in r²SCAN+rVV10 is typically 20 to 30% too narrow, by our tests.", "With spin–orbit coupling a gap in r²SCAN+rVV10 is usually too narrow, so it needn't be nearer the real one than the gap without."], "caution": "The crystal's structure or ground state is in some doubt; see the notes after the results.", "values": {"electron_mass_mₑ": 0.65, "electron_masses_by_direction_mₑ": {"in the ab plane": 0.56, "along c": 0.91}, "electron_density_of_states_mass_mₑ": 1.6, "effective_density_of_conduction_states_at_300_K_per_cm3": 5.2e+19, "conduction_bottom_at": "near k = (0.05, 0.15, 0)", "distance_to_the_next_conduction_band_eV": 0.04, "hole_mass_mₑ": 0.71, "hole_masses_by_direction_mₑ": {"in the ab plane": 1.0, "along c": 0.43}, "hole_density_of_states_mass_mₑ": 1.3, "effective_density_of_valence_states_at_300_K_per_cm3": 3.5e+19, "valence_top_at": "R", "distance_to_the_next_valence_band_eV": 0.33}, "structure": {"cell": {"a": 5.921, "c": 6.271}, "sites": [["Au", "2c", 0, 0.5, 0], ["Al", "2e", 0, 0, 0.25], ["Se", "4j", 0.2571, 0.18, 0]], "relaxed_in": "r²SCAN+rVV10", "starting_structure": "a calculated one from the Open Quantum Materials Database"}, "ground_state": {"method": "r²SCAN+rVV10", "program": "our DFT code", "energy_above_hull_meV_per_atom": 66, "magnetic_order": "none"}, "repeats": [{"of": "a calculation of effective masses", "report": ["Carrier masses, on the structure that our DFT code relaxed, by BoltzTraP2 on VASP's bands in r²SCAN+rVV10 without spin–orbit coupling, whose gap is 2.86 eV. They are averaged over the carriers in all of a band edge's valleys at 300 K, with one relaxation time. Below, k is in the reciprocal axes of the conventional cell.", "Electrons, whose edge lies at a point near k = (0.05, 0.15, 0): 0.57 mₑ in the ab plane and 0.91 along c, with a harmonic mean of 0.65. Their density-of-states mass, with all bands and valleys, is 1.61 mₑ. At the edge's own wavevector, the next band lies 0.28 eV higher. Among the states within 0.1 eV of the edge, that vertical distance falls to about 0.04 eV.", "Holes, whose edge lies at R: 1.05 mₑ in the ab plane and 0.43 along c, with a harmonic mean of 0.71. Their density-of-states mass, with all bands and valleys, is 1.26 mₑ. At the edge's own wavevector, the next band lies 0.44 eV lower. Among the states within 0.1 eV of the edge, that vertical distance falls to about 0.34 eV.", "Each run chooses its own uniform k-mesh, which here has 250 points, so part of any difference from another run may be the mesh's."], "run_times": {"this_calculation": ["BoltzTraP2, band interpolation and Boltzmann transport (8 atoms, 6 bands, 768 irreducible k-points): 22 s on 4 vCPUs (AMD EPYC)."]}}], "notes_on_the_results": {"notes": ["The remaining notes are on the crystal's structure and ground state.", "Another structure of this formula, one built by analogy with a form of AuAlTe₂, in space group Ibam, lies 65 meV per atom below the crystal."]}, "run_times": {"this_property": ["Our DFT code, r²SCAN+rVV10 single point with band energies, 2 runs (8 atoms, 48 k-points): 6 s (bands at 1 k-point) and 10 s (bands at 42 k-points) on 4 vCPUs (AMD EPYC).", "Our DFT code, r²SCAN+rVV10 single point with band energies, 5 runs (8 atoms, 48 k-points): from 10 s (bands at 268 k-points) to 19 s (bands at 320 k-points) on 16 vCPUs (AMD EPYC), summing to 70 s.", "BoltzTraP2, band interpolation and Boltzmann transport (8 atoms, 6 bands, 769 irreducible k-points): 23 s on 4 vCPUs (AMD EPYC).", "Together these used 21 vCPU-minutes."]}}